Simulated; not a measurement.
{"formula": "RhPt3Al4", "space_group": "R3", "property": "optical response and colour of a metal", "method": {"name": "r²SCAN", "program": "dft", "known_error": "In our tests on 21 metals, its reflectance near 633 nm missed the measured one by 4 percentage points in the median, but by 19 to 28 in copper, TiN and AuAl₂, and in an earlier test by 38 in VN."}, "notes": ["The spectrum is that of independent particles, without local fields or spin–orbit coupling. The free electrons' damping isn't calculated, but taken as 0.1 eV. The transitions between bands are smeared by 0.1 eV, and their lifetimes, which would smooth peaks and dips, are left out.", "A reflectance is a flat surface's at normal incidence, and the colour is that of its mirror reflection in daylight. They and ε are means over polarisations. The film is free-standing and has that mean ε, and the sunlight is AM1.5G. The sphere is far smaller than the wavelength, and a value for a range is a mean over photon energy.", "The lowest plasmon is taken as the first energy at which ε₁ rises through zero with an ε₂ under 2, or under 5 if that zero is sharp. The strongest peak of energy loss can lie far higher. Over 8 eV ε₁ often grazes zero, so the plasmon can be many eV wide, and another zero could have counted. Its energy hasn't been tested against measurement."], "structure": {"cell": {"a": 6.87, "c": 8.413}, "sites": [["Rh", "3a", 0, 0, 0], ["Pt", "9b", 0.035, 0.7693, 0.4675], ["Al", "3a", 0, 0, 0.6985], ["Al", "9b", 0.1065, 0.3952, 0.8996]], "relaxed_in": "r²SCAN", "starting_structure": "a calculated one from the Open Quantum Materials Database"}, "values": {"unscreened_plasma_energy_of_free_electrons_eV": 4.33, "least_unscreened_plasma_energy_over_polarisations_eV": 4.2, "polarisation_of_plasmon_and_onset": "none, as they are those of the mean ε", "lowest_plasmon_eV": 21.22, "interband_onset_eV": null, "reflectance_percent": {"450 nm": 40, "550 nm": 47, "633 nm": 51, "650 nm": 51}, "permittivity_at_633_nm": {"ε1": 1.2, "ε2": 18}, "interband_ε2": {"0.5 eV": 28, "0.75 eV": 15, "1 eV": 22, "1.25 eV": 27, "1.5 eV": 17, "2 eV": 18, "3 eV": 13, "5 eV": 7.7}, "colour_CIELAB": {"L*": 75, "a*": 1, "b*": 8, "C*": 8}, "sunlight_absorbed_by_an_opaque_piece_percent": 48, "daylight_through_a_10_nm_film_percent": 30, "width_of_hyperbolic_range_eV": 0.0, "absorption_of_a_small_sphere_in_water_um2_per_um3": {"400 to 700 nm": 16, "700 to 1350 nm": 6.1}, "mean_interband_ε2_from_800_to_2500_nm": 21}, "ground_state": {"method": "r²SCAN", "program": "dft", "energy_above_hull_meV_per_atom": 52, "magnetic_order": "none"}, "notes_on_the_results": {"notes": ["The free electrons' plasma energy is 4.33 eV (4.2 across c and 4.6 along c). The mean ε₁ first rises through zero at 0.88 eV, but with an ε₂ of 19 that is too damped to count as a plasmon. The lowest zero that is sharp, or has little loss, is the plasmon at 21.22 eV.", "Up to 8 eV, the mean ε₂ of the transitions between bands has a local peak of 31 at 1.2 eV. It is already over 1 at 0.3 eV, the lowest energy that is looked at, so no onset is given. A clear window, in which it stays under 1 just above the plasmon, is looked for only where the plasmon lies under 5 eV.", "At 633 nm, by axis, ε is 2.2 + 17i across c and −0.67 + 21i along c. Depending on the polarisation, it reflects 49% across c and 55% along c, a contrast of 7 points by the unrounded values.", "The absorption of a small sphere of it in water has no strong, clear peak between 0.5 and 5 eV, but rises to 51 μm² per μm³ by 5 eV. The sphere's plasmon needs ε₁ near −3.5 and a small ε₂.", "From 1.90 eV to 2.48 eV, ε₁ is negative for one polarisation and positive for another, and that is the widest of several such stretches. But to count as hyperbolic it has to be larger in size than ε₂ in both, and no such range is 0.05 eV wide. Within that stretch it comes nearest at 2.27 eV, where ε is 2.2 + 14i across c and −2.4 + 15i along c."]}, "run_times": {"this_property": ["r²SCAN single point with independent-particle optics (8 atoms, 500 k-points, 99 bands, k·p interpolation between the k-points): 76 s on 4 vCPUs (AMD EPYC)."]}}